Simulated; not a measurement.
{"series": "dissociative adsorption, as the site changes (reaction: Sb(CH₃)₃(g) → Sb(CH₃)₂* + CH₃*; crystal: GaAs; face: (001)-β2(2×4); cover of the other sites: none)", "what_changes": "the site", "about": "These values are gathered from the members' own records, and the series may have further members that aren't given here. A pair of members is compared in the methods that have both. The methods disagree on it if two put it in opposite orders, each by more than any stated margin, and it's otherwise too close to tell if one is within that margin. Signs are counted likewise. A percentage is null where the mean size is within the margin. Agreement between methods doesn't show that they're right.", "quantities": [{"quantity": "the barrier from the lowest earlier minimum on the surface to the saddle, in eV", "methods_and_checks": ["Plane-wave PAW DFT on slabs in the DFT code, with no zero-point terms. A learned potential proposed the structures, r²SCAN+rVV10 converged them, and any other method is a single point on those. This sort of step missed our check against measurements. Against 3 measured activation energies of hydrides' and HCl's sticking on Si(001) and Ge(001), with zero-point terms added and the lowest of our mechanisms for each, r²SCAN+rVV10 was off by 0.33 eV on average (98% of their mean size), and too low in each. On the same structures the error was 0.26 eV (77%) in HSE06-D3(BJ), 0.21 eV (62%) in rev-vdW-DF2, 0.19 eV (57%) in RPBE. An apparent activation energy of sticking is only a rough measure of the saddle's energy from the gas. RPBE has no dispersion term, so can put a state that dispersion binds, as it does a large adsorbed molecule, far too high. The methods' agreement is therefore also counted without it."], "members": [{"member": "at a threefold atom at the trench's edge and the dimer atom that it bears (bare Ga and bare As)", "note": "Its own record lists a doubt.", "r²SCAN+rVV10": 1.76, "HSE06-D3(BJ)": 1.94, "rev-vdW-DF2": 1.65, "RPBE": 1.75}, {"member": "at the two atoms of one dimer (bare As and bare As)", "note": "Its own record lists a doubt. ", "r²SCAN+rVV10": 3.16, "HSE06-D3(BJ)": 3.34, "rev-vdW-DF2": 2.77, "RPBE": 2.86}], "agreement": {"margin": 0.03, "all methods but RPBE": {"on_each_member's_sign": {"agree": 2, "disagree": 0}, "on_each_pair's_order": {"agree": 1, "disagree": 0}}, "all methods": {"on_each_member's_sign": {"agree": 2, "disagree": 0}, "on_each_pair's_order": {"agree": 1, "disagree": 0}}, "HSE06-D3(BJ) against r²SCAN+rVV10": {"on_each_member's_sign": {"agree": 2, "disagree": 0}, "on_each_pair's_order": {"agree": 1, "disagree": 0}, "mean_difference": 0.18, "mean_absolute_difference_as_percent_of_the_mean_size": 7.3, "mean_absolute_difference_in_changes_between_members_as_percent_of_their_mean_size": 0.0}, "rev-vdW-DF2 against r²SCAN+rVV10": {"on_each_member's_sign": {"agree": 2, "disagree": 0}, "on_each_pair's_order": {"agree": 1, "disagree": 0}, "mean_difference": -0.25, "mean_absolute_difference_as_percent_of_the_mean_size": 10.2, "mean_absolute_difference_in_changes_between_members_as_percent_of_their_mean_size": 20.0}, "RPBE against r²SCAN+rVV10": {"on_each_member's_sign": {"agree": 2, "disagree": 0}, "on_each_pair's_order": {"agree": 1, "disagree": 0}, "mean_difference": -0.155, "mean_absolute_difference_as_percent_of_the_mean_size": 6.3, "mean_absolute_difference_in_changes_between_members_as_percent_of_their_mean_size": 20.7}}}, {"quantity": "the largest rise on the whole way from the reactants to the products, any desorption included, in eV", "methods_and_checks": ["Plane-wave PAW DFT on slabs in the DFT code, with no zero-point terms. A learned potential proposed the structures, r²SCAN+rVV10 converged them, and any other method is a single point on those. This sort of step missed our check against measurements. Against 3 measured activation energies of hydrides' and HCl's sticking on Si(001) and Ge(001), with zero-point terms added and the lowest of our mechanisms for each, r²SCAN+rVV10 was off by 0.33 eV on average (98% of their mean size), and too low in each. On the same structures the error was 0.26 eV (77%) in HSE06-D3(BJ), 0.21 eV (62%) in rev-vdW-DF2, 0.19 eV (57%) in RPBE. An apparent activation energy of sticking is only a rough measure of the saddle's energy from the gas. RPBE has no dispersion term, so can put a state that dispersion binds, as it does a large adsorbed molecule, far too high. The methods' agreement is therefore also counted without it."], "members": [{"member": "at a threefold atom at the trench's edge and the dimer atom that it bears (bare Ga and bare As)", "note": "Its own record lists a doubt.", "r²SCAN+rVV10": 1.76, "HSE06-D3(BJ)": 1.94, "rev-vdW-DF2": 1.65, "RPBE": 1.75}, {"member": "at the two atoms of one dimer (bare As and bare As)", "note": "Its own record lists a doubt. ", "r²SCAN+rVV10": 3.16, "HSE06-D3(BJ)": 3.34, "rev-vdW-DF2": 2.77, "RPBE": 2.86}], "agreement": {"margin": 0.03, "all methods but RPBE": {"on_each_member's_sign": {"agree": 2, "disagree": 0}, "on_each_pair's_order": {"agree": 1, "disagree": 0}}, "all methods": {"on_each_member's_sign": {"agree": 2, "disagree": 0}, "on_each_pair's_order": {"agree": 1, "disagree": 0}}, "HSE06-D3(BJ) against r²SCAN+rVV10": {"on_each_member's_sign": {"agree": 2, "disagree": 0}, "on_each_pair's_order": {"agree": 1, "disagree": 0}, "mean_difference": 0.18, "mean_absolute_difference_as_percent_of_the_mean_size": 7.3, "mean_absolute_difference_in_changes_between_members_as_percent_of_their_mean_size": 0.0}, "rev-vdW-DF2 against r²SCAN+rVV10": {"on_each_member's_sign": {"agree": 2, "disagree": 0}, "on_each_pair's_order": {"agree": 1, "disagree": 0}, "mean_difference": -0.25, "mean_absolute_difference_as_percent_of_the_mean_size": 10.2, "mean_absolute_difference_in_changes_between_members_as_percent_of_their_mean_size": 20.0}, "RPBE against r²SCAN+rVV10": {"on_each_member's_sign": {"agree": 2, "disagree": 0}, "on_each_pair's_order": {"agree": 1, "disagree": 0}, "mean_difference": -0.155, "mean_absolute_difference_as_percent_of_the_mean_size": 6.3, "mean_absolute_difference_in_changes_between_members_as_percent_of_their_mean_size": 20.7}}}, {"quantity": "the saddle's energy from the gas, in eV", "methods_and_checks": ["Plane-wave PAW DFT on slabs in the DFT code, with no zero-point terms. A learned potential proposed the structures, r²SCAN+rVV10 converged them, and any other method is a single point on those. This sort of step missed our check against measurements. Against 3 measured activation energies of hydrides' and HCl's sticking on Si(001) and Ge(001), with zero-point terms added and the lowest of our mechanisms for each, r²SCAN+rVV10 was off by 0.33 eV on average (98% of their mean size), and too low in each. On the same structures the error was 0.26 eV (77%) in HSE06-D3(BJ), 0.21 eV (62%) in rev-vdW-DF2, 0.19 eV (57%) in RPBE. An apparent activation energy of sticking is only a rough measure of the saddle's energy from the gas. RPBE has no dispersion term, so can put a state that dispersion binds, as it does a large adsorbed molecule, far too high. The methods' agreement is therefore also counted without it."], "members": [{"member": "at a threefold atom at the trench's edge and the dimer atom that it bears (bare Ga and bare As)", "note": "Its own record lists a doubt.", "r²SCAN+rVV10": 0.55, "HSE06-D3(BJ)": 0.4, "rev-vdW-DF2": 0.67, "RPBE": 1.54}, {"member": "at the two atoms of one dimer (bare As and bare As)", "note": "Its own record lists a doubt. ", "r²SCAN+rVV10": 1.95, "HSE06-D3(BJ)": 1.81, "rev-vdW-DF2": 1.78, "RPBE": 2.65}], "agreement": {"margin": 0.03, "all methods but RPBE": {"on_each_member's_sign": {"agree": 2, "disagree": 0}, "on_each_pair's_order": {"agree": 1, "disagree": 0}}, "all methods": {"on_each_member's_sign": {"agree": 2, "disagree": 0}, "on_each_pair's_order": {"agree": 1, "disagree": 0}}, "HSE06-D3(BJ) against r²SCAN+rVV10": {"on_each_member's_sign": {"agree": 2, "disagree": 0}, "on_each_pair's_order": {"agree": 1, "disagree": 0}, "mean_difference": -0.145, "mean_absolute_difference_as_percent_of_the_mean_size": 11.6, "mean_absolute_difference_in_changes_between_members_as_percent_of_their_mean_size": 0.7}, "rev-vdW-DF2 against r²SCAN+rVV10": {"on_each_member's_sign": {"agree": 2, "disagree": 0}, "on_each_pair's_order": {"agree": 1, "disagree": 0}, "mean_difference": -0.025, "mean_absolute_difference_as_percent_of_the_mean_size": 11.6, "mean_absolute_difference_in_changes_between_members_as_percent_of_their_mean_size": 20.7}, "RPBE against r²SCAN+rVV10": {"on_each_member's_sign": {"agree": 2, "disagree": 0}, "on_each_pair's_order": {"agree": 1, "disagree": 0}, "mean_difference": 0.845, "mean_absolute_difference_as_percent_of_the_mean_size": 67.6, "mean_absolute_difference_in_changes_between_members_as_percent_of_their_mean_size": 20.7}}}, {"quantity": "the adsorption energy, in eV", "methods_and_checks": ["Plane-wave PAW DFT on slabs in the DFT code, with no zero-point terms. A learned potential proposed the structures, r²SCAN+rVV10 converged them, and any other method is a single point on those. This sort of step missed our check against measurements. Against 3 measured activation energies of hydrides' and HCl's sticking on Si(001) and Ge(001), with zero-point terms added and the lowest of our mechanisms for each, r²SCAN+rVV10 was off by 0.33 eV on average (98% of their mean size), and too low in each. On the same structures the error was 0.26 eV (77%) in HSE06-D3(BJ), 0.21 eV (62%) in rev-vdW-DF2, 0.19 eV (57%) in RPBE. An apparent activation energy of sticking is only a rough measure of the saddle's energy from the gas. RPBE has no dispersion term, so can put a state that dispersion binds, as it does a large adsorbed molecule, far too high. The methods' agreement is therefore also counted without it."], "members": [{"member": "at a threefold atom at the trench's edge and the dimer atom that it bears (bare Ga and bare As)", "note": "Its own record lists a doubt.", "r²SCAN+rVV10": -1.21, "HSE06-D3(BJ)": -1.54, "rev-vdW-DF2": -0.99, "RPBE": -0.21}, {"member": "at the two atoms of one dimer (bare As and bare As)", "note": "Its own record lists a doubt. ", "r²SCAN+rVV10": -1.21, "HSE06-D3(BJ)": -1.54, "rev-vdW-DF2": -0.99, "RPBE": -0.21}], "agreement": {"margin": 0.03, "all methods but RPBE": {"on_each_member's_sign": {"agree": 2, "disagree": 0}, "on_each_pair's_order": {"agree": 0, "disagree": 0, "too_close_to_tell": 1}}, "all methods": {"on_each_member's_sign": {"agree": 2, "disagree": 0}, "on_each_pair's_order": {"agree": 0, "disagree": 0, "too_close_to_tell": 1}}, "HSE06-D3(BJ) against r²SCAN+rVV10": {"on_each_member's_sign": {"agree": 2, "disagree": 0}, "on_each_pair's_order": {"agree": 0, "disagree": 0, "too_close_to_tell": 1}, "mean_difference": -0.33, "mean_absolute_difference_as_percent_of_the_mean_size": 27.3, "mean_absolute_difference_in_changes_between_members_as_percent_of_their_mean_size": null}, "rev-vdW-DF2 against r²SCAN+rVV10": {"on_each_member's_sign": {"agree": 2, "disagree": 0}, "on_each_pair's_order": {"agree": 0, "disagree": 0, "too_close_to_tell": 1}, "mean_difference": 0.22, "mean_absolute_difference_as_percent_of_the_mean_size": 18.2, "mean_absolute_difference_in_changes_between_members_as_percent_of_their_mean_size": null}, "RPBE against r²SCAN+rVV10": {"on_each_member's_sign": {"agree": 2, "disagree": 0}, "on_each_pair's_order": {"agree": 0, "disagree": 0, "too_close_to_tell": 1}, "mean_difference": 1.0, "mean_absolute_difference_as_percent_of_the_mean_size": 82.6, "mean_absolute_difference_in_changes_between_members_as_percent_of_their_mean_size": null}}}, {"quantity": "the reaction energy, in eV", "methods_and_checks": ["Plane-wave PAW DFT on slabs in the DFT code, with no zero-point terms. A learned potential proposed the structures, r²SCAN+rVV10 converged them, and any other method is a single point on those. This sort of step missed our check against measurements. Against 3 measured activation energies of hydrides' and HCl's sticking on Si(001) and Ge(001), with zero-point terms added and the lowest of our mechanisms for each, r²SCAN+rVV10 was off by 0.33 eV on average (98% of their mean size), and too low in each. On the same structures the error was 0.26 eV (77%) in HSE06-D3(BJ), 0.21 eV (62%) in rev-vdW-DF2, 0.19 eV (57%) in RPBE. An apparent activation energy of sticking is only a rough measure of the saddle's energy from the gas. RPBE has no dispersion term, so can put a state that dispersion binds, as it does a large adsorbed molecule, far too high. The methods' agreement is therefore also counted without it."], "members": [{"member": "at a threefold atom at the trench's edge and the dimer atom that it bears (bare Ga and bare As)", "note": "Its own record lists a doubt.", "r²SCAN+rVV10": -1.42, "HSE06-D3(BJ)": -1.7, "rev-vdW-DF2": -1.16, "RPBE": -0.29}, {"member": "at the two atoms of one dimer (bare As and bare As)", "note": "Its own record lists a doubt. ", "r²SCAN+rVV10": -0.52, "HSE06-D3(BJ)": -0.81, "rev-vdW-DF2": -0.36, "RPBE": 0.58}], "agreement": {"margin": 0.03, "all methods but RPBE": {"on_each_member's_sign": {"agree": 2, "disagree": 0}, "on_each_pair's_order": {"agree": 1, "disagree": 0}}, "all methods": {"on_each_member's_sign": {"agree": 1, "disagree": 1}, "on_each_pair's_order": {"agree": 1, "disagree": 0}}, "HSE06-D3(BJ) against r²SCAN+rVV10": {"on_each_member's_sign": {"agree": 2, "disagree": 0}, "on_each_pair's_order": {"agree": 1, "disagree": 0}, "mean_difference": -0.285, "mean_absolute_difference_as_percent_of_the_mean_size": 29.4, "mean_absolute_difference_in_changes_between_members_as_percent_of_their_mean_size": 1.1}, "rev-vdW-DF2 against r²SCAN+rVV10": {"on_each_member's_sign": {"agree": 2, "disagree": 0}, "on_each_pair's_order": {"agree": 1, "disagree": 0}, "mean_difference": 0.21, "mean_absolute_difference_as_percent_of_the_mean_size": 21.6, "mean_absolute_difference_in_changes_between_members_as_percent_of_their_mean_size": 11.1}, "RPBE against r²SCAN+rVV10": {"on_each_member's_sign": {"agree": 1, "disagree": 1}, "on_each_pair's_order": {"agree": 1, "disagree": 0}, "mean_difference": 1.11, "mean_absolute_difference_as_percent_of_the_mean_size": 114.9, "mean_absolute_difference_in_changes_between_members_as_percent_of_their_mean_size": 3.3}}}]}